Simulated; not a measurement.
{"material": "amorphous Si₄₅Al₂₃Zn₂₁Ba₁₁ oxide", "family": "silicate glasses and oxynitrides", "design": {"base": "Si", "second": "Al", "second_percent": 23, "third": "Zn", "third_percent": 21, "fourth": "Ba", "fourth_percent": 11, "nitrogen": 0}, "nominal_atomic_percent": {"Al": 8.97, "Ba": 4.29, "O": 61.01, "Si": 17.54, "Zn": 8.19}, "method": "One cell of this glass, which learned potentials quenched from the melt and DFT then relaxed. One cell's values scatter about the glass's. Springs kept the hot anions from pairing. So fast a quench leaves more disorder than a real glass has, and the composition may really crystallise or unmix. VASP then calculated the cells in r²SCAN+rVV10 at one k-point, without spin. A cell counts as relaxed if no force is over 0.15 eV/Å. A learned potential proposes how the ions follow a strain or a field, and directions in which it slides are pinned. That can leave one cell's modulus a fifth too high. The moduli are Voigt's averages, an upper bound. Neighbours are counted within 1.32 times the cation's usual distance to its three nearest anions, and their means are over the cations. The mean bond length averages each kind of bond's median. The formation energy is from the elements' crystals and molecules, whose runs had their own cutoff and k-meshes, with no correction. The electrons' responses are plain r²SCAN's. The spectrum is of independent electrons on a finer mesh, with the empty bands raised by HSE06's shift. Tauc's line is fitted where α is 30,000 to 200,000 per cm, and no gap is given where it ends well below the cells' lowest transitions. The index is at 633 nm, from ε∞ in a finite field, with that spectrum's dispersion.", "check_against_measurements": {"summary": "Against measurements on dense films and bulk glasses of oxides and oxynitrides, this method's mean error, and its root-mean-square error in a change, were: density 1% low and 5% (45 cases); Young's modulus 18% low and 21% (29 cases); index 1% high and 3% (34 cases); dielectric constant κ 3% low and 37% (76 cases); Tauc gap 13% low and 23% (31 cases, and 1 with no value). Over amorphous materials of all sorts, they were 1% high and 2% for 50 bond lengths, and 1% high and 13% for 53 coordination numbers. No formation energy or thermal conductivity was compared.", "properties": {"density": {"bar": "met", "least_change_taken_as_resolved": "12%"}, "Young's modulus": {"bar": "missed, with an error in a change of 21% (23% among films), against a bar of 11% and 64% for predicting no change", "least_change_taken_as_resolved": "26%"}, "refractive index": {"bar": "missed, with an error in a change of 4.1% among films, against a bar of 3.5% and 19% for predicting no change", "least_change_taken_as_resolved": "7%"}, "dielectric constant κ": {"bar": "missed, with an error in a change of 37% (45% among films), against a bar of 15% and 90% for predicting no change", "least_change_taken_as_resolved": "57%"}, "Tauc gap": {"bar": "missed, with an error in a change of 23%, against a bar of 9% and 39% for predicting no change", "least_change_taken_as_resolved": "26%"}, "mean bond length": {"bar": "missed, with an error in a change of 2.7% among films, against a bar of 2% and 22% for predicting no change", "least_change_taken_as_resolved": "4%"}, "mean coordination number": {"bar": "missed, with an error in a change of 13% (15% among films), against a bar of 10% and 69% for predicting no change", "least_change_taken_as_resolved": "17%"}}}, "atoms_in_the_cell": {"Al": 10, "Ba": 4, "O": 61, "Si": 17, "Zn": 8}, "density_g_per_cm3": 3.476, "youngs_modulus_gpa": 84.207, "mean_coordination": 4.487, "mean_bond_length_angstrom": 1.977, "formation_energy_ev_per_atom": -2.87, "static_dielectric_constant": 7.737, "refractive_index": 1.642, "tauc_gap_ev": 5.151, "bulk_modulus_gpa": 60.552, "shear_modulus_gpa": 33.199, "electronic_dielectric_constant": 2.651, "hse06_gap_between_levels_at_gamma_ev": 4.218, "failures": [], "structure_from_the_learned_potential": {"cubic_cell_side_angstrom": 11.058, "positions_angstrom": {"Al": [[4.574, 8.238, 2.262], [2.684, 10.612, 0.499], [7.131, 9.086, 8.966], [8.482, 5.885, 4.962], [7.748, 0.632, 4.449], [0.459, 1.658, 7.483], [2.971, 1.59, 9.335], [1.611, 8.014, 3.21], [10.669, 2.071, 4.331], [6.173, 10.443, 6.814]], "Ba": [[2.011, 6.424, 8.311], [10.201, 9.346, 5.579], [4.613, 2.435, 2.166], [5.752, 4.742, 10.137]], "O": [[4.375, 2.372, 8.605], [1.605, 4.975, 5.722], [5.216, 5.343, 5.002], [0.648, 4.83, 10.2], [5.391, 4.73, 2.138], [6.977, 10.911, 8.518], [0.729, 7.398, 4.688], [3.344, 7.377, 6.451], [0.989, 5.478, 3.21], [4.044, 7.678, 9.404], [8.336, 7.588, 5.115], [0.376, 8.585, 8.313], [5.718, 9.627, 10.14], [8.953, 1.95, 4.773], [8.088, 2.78, 1.682], [10.799, 2.803, 8.535], [5.498, 9.724, 5.198], [9.938, 5.574, 0.863], [5.508, 5.569, 7.694], [7.725, 10.954, 6.032], [3.501, 0.468, 4.231], [7.814, 5.256, 3.443], [8.292, 2.418, 7.963], [3.516, 9.052, 0.659], [7.6, 4.894, 6.137], [3.262, 7.402, 3.095], [10.145, 8.624, 10.678], [1.955, 3.904, 1.359], [10.158, 10.214, 1.593], [8.416, 10.424, 3.453], [4.968, 0.692, 6.716], [5.92, 7.254, 3.179], [7.799, 0.226, 0.995], [10.125, 5.326, 5.14], [5.846, 3.18, 6.487], [8.863, 8.952, 8.384], [6.237, 8.765, 7.466], [0.665, 0.746, 4.041], [1.117, 10.193, 10.818], [6.346, 2.043, 10.919], [1.966, 2.547, 10.308], [3.69, 0.435, 10.431], [10.518, 0.233, 7.404], [10.113, 6.551, 9.231], [0.856, 8.266, 1.656], [9.012, 1.789, 10.361], [7.295, 6.139, 1.184], [2.349, 0.398, 1.968], [2.252, 3.261, 3.853], [6.079, 0.927, 3.917], [1.892, 0.856, 8.147], [5.461, 7.716, 0.716], [3.238, 4.89, 10.272], [7.386, 7.637, 10.056], [9.037, 4.317, 9.769], [3.266, 2.865, 6.299], [1.766, 9.587, 3.899], [4.946, 9.883, 2.717], [7.884, 8.738, 1.472], [0.647, 2.549, 5.873], [10.835, 3.224, 3.006]], "Si": [[9.321, 2.843, 9.146], [2.025, 3.405, 5.468], [5.94, 4.857, 6.333], [0.083, 9.278, 0.697], [6.476, 5.771, 2.62], [8.563, 10.167, 1.863], [1.98, 4.068, 10.768], [10.169, 5.361, 10.372], [4.962, 10.771, 4.057], [4.598, 8.564, 10.584], [0.526, 5.817, 4.744], [2.035, 0.043, 3.522], [10.068, 8.18, 9.124], [4.626, 2.21, 7.012], [7.846, 1.776, 0.473], [1.202, 3.948, 2.745], [7.163, 7.621, 0.566]], "Zn": [[0.873, 10.361, 8.752], [8.097, 3.026, 6.195], [9.0, 4.388, 1.961], [4.862, 7.478, 7.544], [3.903, 6.733, 4.821], [8.651, 0.398, 7.771], [5.687, 0.546, 9.881], [6.722, 8.341, 4.68]]}}, "structure_relaxed_by_dft": {"cubic_cell_side_angstrom": 11.012, "positions_angstrom": {"Al": [[4.55, 8.195, 2.247], [2.671, 10.573, 0.498], [7.095, 9.022, 8.925], [8.462, 5.875, 4.961], [7.693, 0.656, 4.423], [0.468, 1.668, 7.448], [2.982, 1.583, 9.295], [1.594, 7.949, 3.176], [10.611, 2.083, 4.309], [6.141, 10.394, 6.787]], "Ba": [[1.996, 6.373, 8.275], [10.226, 9.361, 5.51], [4.554, 2.404, 2.099], [5.772, 4.717, 10.1]], "O": [[4.386, 2.385, 8.589], [1.623, 4.964, 5.704], [5.221, 5.318, 4.955], [0.641, 4.813, 10.191], [5.343, 4.689, 2.136], [6.941, 10.851, 8.488], [0.722, 7.375, 4.676], [3.303, 7.334, 6.395], [1.003, 5.464, 3.201], [4.006, 7.651, 9.347], [8.352, 7.585, 5.069], [0.385, 8.552, 8.264], [5.711, 9.566, 10.116], [8.904, 1.962, 4.75], [8.102, 2.739, 1.724], [10.754, 2.825, 8.484], [5.48, 9.687, 5.166], [9.883, 5.61, 0.886], [5.429, 5.52, 7.664], [7.677, 10.939, 6.007], [3.458, 0.466, 4.231], [7.779, 5.223, 3.457], [8.234, 2.421, 7.957], [3.492, 9.01, 0.66], [7.578, 4.908, 6.152], [3.241, 7.35, 3.058], [10.077, 8.606, 10.614], [1.976, 3.885, 1.353], [10.112, 10.159, 1.61], [8.334, 10.367, 3.447], [4.926, 0.674, 6.701], [5.896, 7.229, 3.165], [7.755, 0.202, 0.973], [10.091, 5.271, 5.128], [5.841, 3.153, 6.435], [8.813, 8.91, 8.327], [6.198, 8.716, 7.428], [0.635, 0.742, 4.031], [1.106, 10.154, 10.775], [6.344, 2.06, 10.881], [1.959, 2.532, 10.258], [3.697, 0.437, 10.401], [10.473, 0.249, 7.395], [10.074, 6.518, 9.181], [0.835, 8.187, 1.621], [9.011, 1.777, 10.341], [7.252, 6.075, 1.191], [2.325, 0.423, 1.954], [2.257, 3.242, 3.834], [6.028, 0.95, 3.891], [1.907, 0.866, 8.098], [5.427, 7.655, 0.709], [3.245, 4.87, 10.22], [7.356, 7.566, 10.005], [8.986, 4.305, 9.766], [3.261, 2.865, 6.296], [1.737, 9.536, 3.84], [4.907, 9.852, 2.691], [7.851, 8.669, 1.475], [0.645, 2.548, 5.841], [10.79, 3.22, 2.972]], "Si": [[9.286, 2.839, 9.124], [2.031, 3.393, 5.448], [5.917, 4.834, 6.306], [0.07, 9.231, 0.689], [6.431, 5.723, 2.637], [8.511, 10.106, 1.86], [1.985, 4.054, 10.722], [10.121, 5.357, 10.351], [4.925, 10.737, 4.038], [4.569, 8.514, 10.538], [0.53, 5.795, 4.738], [2.006, 0.048, 3.504], [10.024, 8.145, 9.06], [4.622, 2.202, 6.993], [7.835, 1.766, 0.491], [1.212, 3.936, 2.729], [7.129, 7.553, 0.566]], "Zn": [[0.851, 10.338, 8.72], [8.071, 3.025, 6.185], [8.982, 4.374, 1.981], [4.818, 7.445, 7.49], [3.892, 6.691, 4.775], [8.607, 0.395, 7.748], [5.697, 0.541, 9.86], [6.752, 8.359, 4.6]]}}, "run_times": ["melt and quench on the learned potential PET-MAD-S 1.6 (with VASP's single points, to correct its pressure), 6 runs (97 to 103 atoms): 3,583 to 6,607 s each on 4 vCPUs (AMD EPYC, Intel Xeon).", "r²SCAN+rVV10 relaxation in VASP, 6 runs (97 to 103 atoms): 527 to 1,697 s each on 16 vCPUs (AMD EPYC, Intel Xeon).", "r²SCAN response to a field in VASP, 4 runs (97 to 103 atoms): 753 to 1,812 s each on 16 vCPUs (AMD EPYC, Intel Xeon).", "r²SCAN+rVV10 force constants in VASP, 4 runs (97 to 103 atoms): 1,330 to 2,499 s each on 16 vCPUs (AMD EPYC).", "r²SCAN+rVV10 elastic constants in VASP, 6 runs (97 to 103 atoms): 1,496 to 2,224 s each on 16 vCPUs (AMD EPYC, Intel Xeon).", "HSE06 levels in VASP, 4 runs (97 to 103 atoms): 154 to 306 s each on 16 vCPUs (AMD EPYC, Intel Xeon).", "r²SCAN optical spectrum in VASP, 4 runs (97 to 103 atoms): 611 to 901 s each on 16 vCPUs (AMD EPYC, Intel Xeon).", "r²SCAN response to a field in VASP (again, by damped steps, as the Born charges had missed their sum rule) (100 atoms): 1,555 s on 16 vCPUs (Intel Xeon)."]}